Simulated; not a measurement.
{"formula": "U3Rh3Sb4", "space_group": "I-43d", "property": "band gap", "method": {"name": "HSE06, without phonons or spin–orbit coupling", "program": "dft", "known_error": "In our tests HSE06 closed several narrow gaps, of up to 0.3 eV, and an optical one of 0.75 eV. A zero can also be false where the real crystal has a lower symmetry."}, "notes": ["The run keeps the crystal's symmetry, so it could miss a gap that needs orbitals or charges to order.", "The remaining notes are on the crystal's structure and ground state.", "A partly filled 5f shell has several states in r²SCAN, and a calculation can end in one that is up to 0.1 eV per atom above the lowest, with another gap and another ranking of the magnetic orders. In our tests, r²SCAN's volumes for metals with moments on uranium ran from 4% too small to 7% too large.", "DFT can miss strong correlation in the 5f bands of uranium, so the real states at the Fermi level may be quite different.", "r²SCAN can give a metal moments that are too large, or that the real one lacks, and can choose the wrong order."], "caution": "The crystal's structure or ground state is in some doubt; see the notes after the results.", "structure": {"cell": {"a": 9.674}, "sites": [["U", "12a", 0.375, 0, 0.25], ["Rh", "12b", 0.875, 0, 0.25], ["Sb", "16c", 0.0817, 0.0817, 0.0817]], "relaxed_in": "r²SCAN", "starting_structure": "a calculated one from the Materials Project"}, "values": {"band_gap_eV": 0.0}, "measured": ["Measured: band gap 0 eV (metallic, no gap)."], "ground_state": {"method": "r²SCAN", "program": "dft", "energy_above_hull_meV_per_atom": 0, "band_gap_eV": 0.0, "band_gap_with_spin_orbit_eV": 0.0, "magnetic_order": "antiferromagnetic", "kind_of_order_is_decided_in_this_method": false}, "notes_on_the_results": {"notes": ["The remaining notes are on the crystal's structure and ground state.", "The ground state's moments on uranium are the spins alone, without the orbital moments that spin–orbit coupling brings. The real moments on uranium, and their order, may be quite different, and in many such metals they vanish.", "The magnetic order is undecided, since the lowest states are too close to rank with confidence.", "In its magnetic order, a distortion strains the crystal by up to 0.3% and shifts atoms by up to 0.02 Å, which is averaged out in the structure that is given."]}, "run_times": {"this_property": ["HSE06 single point with band energies, 2 runs (20 atoms, 32 k-points, bands at 5 k-points, spin-polarised): 48 to 65 min each on 32 vCPUs (AMD EPYC).", "PBEsol+U single point, 3 runs (20 atoms, 2×2×2 k-mesh, spin-polarised): 50 s to 6.6 min each on 4 vCPUs (AMD EPYC), summing to 8.6 min.", "PBEsol+U search for the lowest filling of the orbitals (20 atoms, 2×2×2 k-mesh, spin-polarised, light settings): 3.0 min on 16 vCPUs (AMD EPYC).", "HSE06 single point with band energies, with its SCF unconverged, 4 runs (20 atoms, 32 k-points, bands at 5 k-points, spin-polarised): 3.0 to 7.2 min each on 32 vCPUs (AMD EPYC), summing to 19 min.", "Together these used 72 vCPU-hours."]}}